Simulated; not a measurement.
{"formula": "ScMoB2", "space_group": "Amm2", "property": "relaxed structure and formation energy", "method": {"name": "r²SCAN", "program": "dft", "known_error": "On alloys and other crystals with few anions or none in our tests, it missed measured formation enthalpies by 0.05 eV per atom and volumes by 1.5% on average. Its competing phases and elements may have used any of our builds. Put on one zero, their energies agreed within 0.13 meV per atom in nine of ten, but about one magnetic run in fifty ended in another state."}, "notes": ["A learned potential took the relaxation's first steps, and DFT finished it. No distortion of lower symmetry was looked for, except any that an order of spins or orbitals brings, so the crystal may be unstable against one.", "The hull is built from a list of measured and predicted phases of these elements, in the same method. Most of those were relaxed by a learned potential and then loosely by DFT, which in a few left the potential's cell as it was.", "In our tests the cohesive energies of 22 transition metals missed by 0.4 eV per atom on average, and a compound carries its elements' errors in proportion.", "The states at the Fermi level are averaged over about 0.1 eV.", "A label such as B1 counts that element's sites, in the structure's order.", "The formation energy is relative to hcp Sc (ferromagnetic in r²SCAN, unlike the real metal; the moments lower that metal by about 40 meV per Sc atom), bcc Mo and α-rhombohedral B.", "Our list of phases has no other structure of this formula, so none was compared."], "structure": {"cell": {"a": 3.107, "b": 3.258, "c": 9.015}, "sites": [["Sc", "2a", 0, 0, 0], ["Mo", "2b", 0.5, 0, 0.2892], ["B", "2a", 0, 0, 0.7134], ["B", "2b", 0.5, 0, 0.6089]], "relaxed_in": "r²SCAN", "before_relaxation": {"source": "a calculated one, made by putting other elements into a structure from the Materials Project or the Crystallography Open Database and relaxing it with the learned potential PET-OMat", "space_group": "Amm2", "cell": {"a": 3.131, "b": 3.249, "c": 9.031}, "sites": [["Sc", "2a", 0, 0, 0], ["Mo", "2b", 0.5, 0, 0.2878], ["B", "2a", 0, 0, 0.711], ["B", "2b", 0.5, 0, 0.6079]]}}, "values": {"formation_energy_eV_per_atom": -0.624, "energy_above_hull_meV_per_atom": 53, "cohesive_energy_eV_per_atom": 6.13, "band_gap_eV": 0.0, "states_at_fermi_level_per_eV_per_atom": 0.35, "unenhanced_sommerfeld_coefficient_mJ_per_K2_per_mol_of_atoms": 0.84, "density_g_per_cm3": 5.91, "volume_Å3_per_atom": 11.41, "magnetic_order": "none", "dimensions_of_bonding": 3, "is_polar": true, "nearest_neighbours_Å": {"B–B": 1.82, "Mo–B": 2.3, "Sc–B": 2.46}, "neighbours": {"Sc": "7 B (4 at 2.46, 2 at 2.52 and 1 at 2.58 Å), 6 Mo (4 at 2.95 and 2 at 3.03 Å) and 4 Sc (2 at 3.11 and 2 at 3.26 Å)", "Mo": "7 B (2 at 2.30, 4 at 2.35 and 1 at 2.88 Å), 6 Sc (4 at 2.95 and 2 at 3.03 Å) and 4 Mo (2 at 3.11 and 2 at 3.26 Å)", "B1": "2 B at 1.82 Å (118° apart), 4 Mo at 2.35 Å and 3 Sc (2 at 2.52 and 1 at 2.58 Å)", "B2": "2 B at 1.82 Å (118° apart), 3 Mo (2 at 2.30 and 1 at 2.88 Å) and 4 Sc at 2.46 Å"}, "lowest_mixture_of_other_formulas": [{"formula": "ScB2", "space_group": "P6/mmm", "share_of_atoms": 0.75, "formation_energy_eV_per_atom": -0.903, "structure_is_from": "the Materials Project"}, {"formula": "Mo", "share_of_atoms": 0.25}], "energy_above_that_mixture_meV_per_atom": 53}, "notes_on_the_results": {"notes": ["No lower state came from starting with parallel or opposed spins."]}, "run_times": {"relaxation_and_ground_state": ["The learned potential PET-MAD, first guess at the structure, which DFT may not use (4 atoms): 18 s on 4 vCPUs (AMD EPYC).", "r²SCAN single point, 11 runs: from 6 s (4 atoms, 200 k-points, spin-polarised) to 24 s (8 atoms, 378 k-points, spin-polarised, light settings) on 4 vCPUs (AMD EPYC), summing to 2.3 min.", "r²SCAN relaxation (4 atoms, 864 k-points, 7 steps): 12 s on 4 vCPUs (AMD EPYC).", "r²SCAN relaxation (4 atoms, 4,500 k-points, 5 steps): 16 s on 16 vCPUs (AMD EPYC).", "r²SCAN single point with band energies (4 atoms, 972 k-points, bands at 704 k-points): 17 s on 4 vCPUs (AMD EPYC).", "Together these used 17 vCPU-minutes."]}}